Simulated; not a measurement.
{"defect": "Mg in place of Ga", "place": "0.3 Å into the amorphous InGa₃Zn₂O₈ from interface 1, amorphous InGa₃Zn₂O₈ under amorphous Al₂O₃", "stack": "amorphous Al₂O₃ on amorphous InGa₃Zn₂O₈", "series": ["an impurity on one Ga site of amorphous InGa₃Zn₂O₈ (at atom Ga14) in a stack of amorphous Al₂O₃ on amorphous InGa₃Zn₂O₈, by its element"], "model": "The clean cell has 270 atoms and is 11.0 × 11.0 Å in the plane. It repeats 14 Å of amorphous InGa₃Zn₂O₈ and 11 Å of amorphous Al₂O₃, with no vacuum. The periodic stack has 14 Å of amorphous InGa₃Zn₂O₈ and 11 Å of amorphous Al₂O₃, with two abrupt interfaces and no hydrogen. Both glasses were melted and quenched together, with walls to keep their cations from mixing, on the learned potential NEP89, and then annealed on the learned potential PET-MAD, while a restraint kept the layers from polarising along the normal. This one was chosen from 8 that r²SCAN relaxed, by their energies, gaps, built-in fields and odd coordinations. It was quenched as InGaZnO₄, and Ga then replaced half of the In, evenly in depth and on the sites with fewer neighbours. r²SCAN aged it by keeping whichever of 1022 local disturbances lowered it, and relaxed its atoms and its period at a fixed area. The glass rearranged on that replacement, with atoms moving by up to 2.2 Å, so a site may have other neighbours than in the InGaZnO₄ stack. It is one model of many possible local structures.", "method": "Plane-wave PAW DFT in our DFT code, with waves that fade out about a cutoff of 510 eV and end at 561, the one k-point (¼, ¼, ¼) and 0.01 eV of Gaussian smearing. The meta-GGA r²SCAN and the screened hybrid HSE06 each relaxed all the atoms, at a fixed lattice. The learned potential PET-MAD, which knows no charge, relaxed 50 starts near this site and proposed 16 forms. Rough neutral single points, and then the relaxed states' orbitals, suggested which charges could be stable with the Fermi level between about 0.0 and 4.5 eV on HSE06's scale below. No charge past ±4 was tried, nor past ±2 in a cell that differs from the clean one only by an O atom or an added H. r²SCAN relaxed the likeliest forms, and some that were built by rule, with the charge +3, +2, +1, 0 or −1. In each charge that it held, it also relaxed any new form among the lowest two that another learned potential found from those forms and 32 or more distortions. That search had two rounds, whose starts and forms are counted together, repeats included. The second had more and other distortions, and handed up to twice as many forms to r²SCAN. HSE06 relaxed the lowest of them and further starts, with the charge +1, 0 or −1. Each charge's lowest state was then solved again, in every functional, with a free spin and a search for lower electronic states. A charge counts only if it stays at the defect. Its periodic images are removed by this study's own solution of Komsa and Pasquarello's model, with a Gaussian charge and a fitted dipole between layers of calculated permittivity, lined up at the far atoms. As a check, HSE06 relaxed each state again in a cell of twice the area, without that search. A layer's band edges are calculated apart, in the same functional on a k-mesh, and lined up by the potential at its inner atoms. They are the bulk material's, and lack a thin layer's confinement, though a monolayer's are those of the lone sheet. A crystal's have r²SCAN's shift from spin–orbit coupling, which nothing else has, and a glass's lie in the tails of its bands. No energy has vibrations or temperature.", "known_errors": "Against 10 measured levels of dangling bonds at Si and SiC under SiO₂, HSE06 was 0.58 eV off on average (28% of the gap). That failed our check, as it did no better between like cases than predicting no change. On Si its +1/0 levels were on average 0.31 eV too low (28%), and its 0/−1 levels 0.13 eV too high (12%). On SiC those of a C adatom over a second-layer C, which may not be the measured centre, were 2.01 eV too high (62%). Against 46 measured levels of main-group defects in bulk crystals, placed in the middle of such stacks' channels, HSE06 gave a value for 43, and was 0.13 eV off on average (7% of the gap). That missed our marks, but beat predicting no change between like cases. Against 24 measured levels of transition metals placed likewise, HSE06 was 0.18 eV off on average (13% of the gap). That passed our check. Against 9 measured levels in insulators, which are less surely assigned, HSE06 gave a value for 7, and was 0.54 eV off on average (8% of the insulator's calculated gap), mostly too low. That missed our marks, but beat predicting no change between like cases. Against 36 measured valence offsets at insulators, HSE06 was 0.73 eV off on average (36% of their size), mostly too low. That missed our marks, but beat predicting no change between like cases. HSE06's isotropic hyperfine couplings were a median of 22% from 9 measured ones. That missed our marks, but beat predicting no change between like cases. A 4×4 k-mesh moved r²SCAN's formation energies of seven defects by up to 0.03 eV (about 1%) in a stack on Si that is 12 Å wide, and a Si vacancy's by 0.18 eV (about 5%) in one of 11 Å. The search for forms had one round unless the method says two, and it can miss a lower one, above all in a glass. After one round, a harder search put some charge over 0.1 eV lower in r²SCAN in 18 of 70 random defects, by 0.55 eV on average (19% of those formation energies) and up to 1.3. After two, a third round did so in 8 of 50 others, by 0.47 eV on average (23% of those formation energies) and up to 1.0. A state with fewer than two unpaired electrons had our DFT code's light search for lower electronic states, and its standard one lowered none of 180 such states. In 139 defects, VASP's r²SCAN levels on the same structures differed by 0.02 eV on average (0.8% of the first layer's HSE06 gap).", "notes": ["A level within about 1 eV of an edge of amorphous InGa₃Zn₂O₈ may be that of a carrier which the glass traps by itself, beside the defect.", "In HSE06 the valence band of amorphous Al₂O₃ reaches into the gap of amorphous InGa₃Zn₂O₈, to 0.26 eV, so a level or a Fermi level under that lies in that band."], "conventions": "Edges, levels and orbitals count from each functional's own valence edge of amorphous InGa₃Zn₂O₈, where that layer comes nearest to the defect. A formation energy has the Fermi level there, and exchanges atoms with hcp Mg and α-Ga. A solid element has its r²SCAN structure, a dense k-mesh, and no spin unless it's Cr, Mn, Fe, Co or Ni. A hybrid's energy for a metal is a doubtful zero, as the program often warned there of an unstable state, and its search lowered Co and Ni by 0.1 to 0.3 eV an atom. Atoms keep their numbers in the clean stack. The near atoms' places count from the defect's centre, with z across the layers. Each is at its periodic image nearest that, so a bond may cross the cell's edge. An IAO charge is an atom's charge in our DFT code's intrinsic atomic orbitals. A distortion includes any shift of whole layers against each other, which so small a cell can exaggerate.", "the_site_in_the_clean_stack_in_HSE06": {"atoms": [{"atom": "Ga14", "bonds_angstrom": ["O 1.817", "O 1.869", "O 1.892", "O 1.929"], "bond_angles_degrees": [89.9, 94.5, 99.4, 109.6, 129.8, 138.6], "iao_charge": 1.12}]}, "band_edges_eV": {"HSE06": {"amorphous InGa₃Zn₂O₈": {"valence": 0.0, "conduction": 2.86}, "amorphous Al₂O₃": {"valence": 0.26, "conduction": 5.7}}, "HISS": {"amorphous InGa₃Zn₂O₈": {"valence": 0.0, "conduction": 3.81}, "amorphous Al₂O₃": {"valence": 0.2, "conduction": 6.7}}, "TASK": {"amorphous InGa₃Zn₂O₈": {"valence": 0.0, "conduction": 2.71}, "amorphous Al₂O₃": {"valence": 0.15, "conduction": 6.27}}, "r²SCAN": {"amorphous InGa₃Zn₂O₈": {"valence": 0.0, "conduction": 1.71}, "amorphous Al₂O₃": {"valence": 0.19, "conduction": 4.57}}}, "lowest held charges as the Fermi level rises through the gap of amorphous InGa₃Zn₂O₈": {"HSE06": ["0", "−1"], "HISS": ["0", "−1"], "TASK": ["0", "−1"], "r²SCAN": ["0", "−1"]}, "charge_transition_levels": [{"charges": "0/−1", "eV": {"HSE06": 1.14, "HISS": 1.69, "TASK": 0.17, "r²SCAN": 0.3}, "against amorphous InGa₃Zn₂O₈": {"in the gap": ["HSE06", "HISS", "TASK", "r²SCAN"]}, "in_HSE06": {"both_charges_can_be_the_lowest": true, "mass_weighted_distortion_angstrom_root_u": 5.2, "note": "The two charges differ in their bonds, so the distortion and any relaxation energy include that rebonding, which may have a barrier.", "from the edges of amorphous InGa₃Zn₂O₈, eV": {"over_valence": 1.14, "under_conduction": 1.72}, "from the edges of amorphous Al₂O₃, eV": {"over_valence": 0.88, "under_conduction": 4.56}, "at the fixed atoms of charge 0": {"vertical_level_eV": 2.86, "relaxation_energy_eV": 1.72}, "eV in a cell of twice the area": 1.18}}], "charge_states": [{"charge": "0", "formation_energy_eV": {"HSE06": 0.56, "HISS": 0.5, "r²SCAN": 0.35}, "in_HSE06": {"net_spin_moment_mu_B": 1, "atoms": [{"atom": "Mg271", "bonds_angstrom": {"O84": 1.97, "O264": 1.974, "O260": 2.019, "O138": 2.265}, "bond_angles_degrees": [83.5, 84.1, 106.6, 116.0, 125.9, 140.5], "iao_charge": 1.67}, {"atom": "O138", "bonds_angstrom": {"Ga3": 2.03, "Zn59": 2.096, "Mg271": 2.265}, "bond_angles_degrees": [87.6, 134.8, 136.6], "iao_charge": -0.61, "iao_charge_in_the_clean_stack": -0.92}], "new_bonds_angstrom": {"Ga3–O103": 2.11, "Ga11–O264": 2.16, "O84–Mg271": 1.97, "O138–Mg271": 2.26, "O260–Mg271": 2.02, "O264–Mg271": 1.97}, "largest_move_of_a_host_atom_angstrom": {"within 5 Å": 0.43, "beyond": 0.23}, "hirshfeld_spins": {"O138": 0.86}, "hyperfine_couplings_MHz": [{"atom": "O138", "isotope": "O-17", "isotropic": -49.0, "principal_values": [-320.0, 85.5, 87.5]}, {"atom": "Ga3", "isotope": "Ga-69", "isotropic": -69.5, "principal_values": [-72.7, -69.1, -66.9]}, {"atom": "O266", "isotope": "O-17", "isotropic": -8.2, "principal_values": [-24.1, -0.3, 0.0]}, {"atom": "Zn59", "isotope": "Zn-67", "isotropic": -12.6, "principal_values": [-14.5, -12.8, -10.5]}], "localised_orbitals": [{"eV": 2.38, "spin": "down", "filling": 0.0, "share_on_the_near_atoms": 0.88, "largest_shares": {"O138": 0.8}}], "included_correction_for_periodic_images_eV": 0.0, "near_atoms_angstrom": {"Mg271": [0.0, 0.0, 0.0], "O84": [1.73, -0.61, -0.71], "O264": [-0.19, 1.95, 0.25], "O260": [-1.05, -0.88, 1.48], "O138": [-0.82, -1.69, -1.27], "O115": [1.47, -0.28, 2.44], "Zn59": [1.16, -2.19, -1.73], "Al178": [-0.28, 2.44, 1.92], "Al157": [-0.19, -0.3, 3.13], "O62": [0.67, -2.92, 1.17], "Ga7": [3.09, 0.61, -0.77], "O225": [2.91, 1.52, 0.83], "O262": [-1.04, 1.28, 2.96], "Al180": [-3.01, -1.01, 1.24], "O268": [-3.28, -1.03, -0.58], "Al192": [-0.92, -2.68, 2.03], "Al182": [1.97, -2.02, 2.1], "Ga3": [-2.67, -2.2, -1.94]}}, "change of HSE06's formation energy in a cell of twice the area, eV": -0.02, "higher_forms_without_the_electronic_search": {"r²SCAN": [{"eV_higher": 0.11, "net_spin_moment_mu_B": 1, "new_bonds_angstrom": {"Ga3–O103": 2.13, "Ga11–O264": 2.05, "O84–Mg271": 1.95, "O115–Mg271": 2.2, "O260–Mg271": 2.05, "O264–Mg271": 1.95}}]}}, {"charge": "−1", "formation_energy_eV": {"HSE06": 1.7, "HISS": 2.19, "r²SCAN": 0.65}, "in_HSE06": {"net_spin_moment_mu_B": 0, "atoms": [{"atom": "Mg271", "bonds_angstrom": {"O84": 2.003, "O138": 2.012, "O264": 2.039, "O260": 2.043}, "bond_angles_degrees": [86.1, 88.4, 101.9, 112.2, 127.4, 144.6], "iao_charge": 1.66}, {"atom": "O82", "bonds_angstrom": {"Al172": 1.881, "Al153": 1.928, "Al176": 2.108, "Al171": 2.143}, "bond_angles_degrees": [88.1, 90.3, 93.1, 96.0, 97.0, 173.4], "iao_charge": -0.87, "iao_charge_in_the_clean_stack": -0.87}, {"atom": "Al149", "bonds_angstrom": {"O105": 1.738, "O134": 1.758, "O204": 1.76, "O130": 1.79}, "bond_angles_degrees": [92.7, 93.0, 114.8, 116.1, 116.8, 118.4], "iao_charge": 1.3, "iao_charge_in_the_clean_stack": 1.29}], "new_bonds_angstrom": {"Ga11–O264": 2.21, "O82–Al176": 2.11, "O84–Mg271": 2.0, "O138–Mg271": 2.01, "O260–Mg271": 2.04, "O264–Mg271": 2.04}, "broken_bonds_angstrom": {"O82–Al149": 2.59}, "largest_move_of_a_host_atom_angstrom": {"within 5 Å": 0.38, "beyond": 0.25}, "included_correction_for_periodic_images_eV": 0.06, "near_atoms_angstrom": {"Mg271": [-0.03, -0.12, -0.07], "O264": [-0.2, 1.89, 0.23], "O84": [1.79, -0.64, -0.71], "O260": [-1.05, -0.87, 1.54], "O138": [-0.71, -1.67, -1.15], "O115": [1.5, -0.28, 2.46], "Zn59": [1.05, -2.18, -1.74], "Al178": [-0.27, 2.4, 1.88], "Al157": [-0.18, -0.3, 3.13], "O62": [0.71, -2.94, 1.21], "Ga7": [3.12, 0.59, -0.77], "Al180": [-2.99, -1.02, 1.18], "O262": [-1.03, 1.3, 2.98], "O225": [2.95, 1.53, 0.81], "Al192": [-0.9, -2.67, 2.03], "O268": [-3.27, -1.05, -0.65], "Al182": [1.99, -2.01, 2.11], "O134": [2.76, -4.48, 1.02], "O105": [4.83, -2.85, -0.31], "Al153": [-4.18, -3.37, 2.28], "Al149": [4.26, -4.44, 0.1], "Al171": [3.1, -4.92, 2.8], "O130": [4.18, -4.95, -1.61], "O82": [5.1, -4.21, 2.54], "Al172": [-5.3, 5.02, 2.26], "O204": [-5.49, 5.37, 0.49], "Al176": [5.47, -4.15, 4.62]}}, "change of HSE06's formation energy in a cell of twice the area, eV": 0.02, "higher_forms_without_the_electronic_search": {"r²SCAN": [{"eV_higher": 0.28, "net_spin_moment_mu_B": 0, "new_bonds_angstrom": {"Ga3–O103": 2.14, "Ga11–O264": 2.06, "Zn47–O138": 2.0, "O82–Al176": 2.07, "O84–Mg271": 1.95, "O115–Mg271": 2.25, "O260–Mg271": 2.02, "O264–Mg271": 1.95}, "broken_bonds_angstrom": {"Zn47–O240": 3.09, "O82–Al149": 2.59}}]}}], "charges_tried_and_not_held": {"HSE06": {"+1": "a hole lay in the stack's own filled states, wholly or in part"}, "r²SCAN": {"+3": "a hole lay in the stack's own filled states, wholly or in part", "+2": "a hole lay in the stack's own filled states, wholly or in part", "+1": "a hole lay in the stack's own filled states, wholly or in part"}}, "agreement_of_the_functionals": {"formation_energies_of_one_sign": "2 of 2"}, "run_times": ["r²SCAN relaxation in our DFT code, 17 runs (270 atoms): 85 to 799 s each on 16 vCPUs (AMD EPYC, Intel Xeon, Intel Xeon 6975P-C).", "search of the defect's forms with the learned potential PET-MAD, 2 runs (270 atoms): 182 to 266 s each on 16 vCPUs (AMD EPYC).", "r²SCAN single point with a search for lower states in our DFT code, 3 runs (270 atoms): 137 to 392 s each on 16 vCPUs (AMD EPYC, AMD EPYC 9755, Intel Xeon 6975P-C).", "r²SCAN rough single points on the proposed forms in our DFT code, 2 runs (270 atoms): 143 to 233 s each on 16 vCPUs (AMD EPYC, Intel Xeon).", "relaxations with a learned potential, and not DFT, 4 runs (270 atoms): 6 to 19 s each on one shared H100.", "HSE06 relaxation in our DFT code, 2 runs (270 to 540 atoms): 25 to 29 s each on one H200.", "HSE06 single point with a search for lower states in our DFT code (270 atoms): 588 s on 32 vCPUs (AMD EPYC).", "HSE06 relaxation in our DFT code (270 atoms): 1,019 s on 32 vCPUs (AMD EPYC).", "HSE06 relaxation in our DFT code, 2 runs (270 atoms): 405 to 1,448 s each on 16 vCPUs (AMD EPYC, Intel Xeon).", "HSE06 single point with a search for lower states in our DFT code, 4 runs (270 atoms): 38 to 140 s each on one H100.", "HISS single point with a search for lower states in our DFT code, 2 runs (270 atoms): 72 to 73 s each on one H100.", "HISS single point with a search for lower states in our DFT code (270 atoms): 559 s on 32 vCPUs (AMD EPYC).", "TASK single point with a search for lower states in our DFT code, 2 runs (270 atoms): 15 to 16 s each on one H100.", "TASK single point with a search for lower states in our DFT code (270 atoms): 145 s on 16 vCPUs (AMD EPYC).", "r²SCAN relaxation in our DFT code (270 atoms): 18 s on one H100.", "HSE06 relaxation in our DFT code, 2 runs (540 atoms): 46 to 117 s each on one H100."]}